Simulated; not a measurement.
{"formula": "CuRuF7", "space_group": "Imma", "property": "magnetic ground state among collinear orders", "method": {"name": "r²SCAN+U (U = 3 eV on Cu)", "program": "dft", "known_error": "It can choose the wrong order, or give one to a crystal that really has none, and on three antiferromagnets of divalent Cu in our tests, r²SCAN with a U made the strongest coupling 1.3 to 1.9 times the measured one. Its competing phases and elements may have used one too. Put on one zero, their energies agreed within 0.13 meV per atom in nine of ten, but about one magnetic run in fifty ended in another state."}, "notes": ["The moments are spins alone, and a site's is that within a sphere whose radius is about 0.4 of its atom's shortest bond. That holds only a third to three quarters of a 4d or 5d ion's spin.", "A label such as F2 counts that element's sites, in the structure's order.", "Where Cu is beyond divalent, the gap and the moments can be false: r²SCAN with a U gave both to LaCuO₃, whose films are paramagnetic metals (Wang et al., arXiv:2504.07369, 2025)."], "caution": "Some of these results are doubtful; see the notes after them.", "structure": {"cell": {"a": 7.017, "b": 11.139, "c": 6.843}, "sites": [["Cu", "4c", 0.25, 0.25, 0.25], ["Ru", "4a", 0, 0, 0], ["F", "4e", 0, 0.25, 0.3364], ["F", "8h", 0, 0.0301, 0.7356], ["F", "16j", 0.1885, 0.1186, 0.0372]], "relaxed_in": "r²SCAN+U (U = 3 eV on Cu)", "starting_structure": "a guess, made by putting other elements into another crystal's structure, and relaxing or resizing it with learned potentials"}, "values": {"magnetic_order": "antiferromagnetic", "kind_of_order_is_decided_in_this_method": true, "net_moment_μB_per_formula_unit": 0.0, "site_moments_μB": {"Cu": [0.8, -0.8], "Ru": [1.57, -1.57], "F2": [0.18, -0.18], "F3": [0.1, -0.1, 0.08, -0.08]}, "list_of_orders": [{"order": "the ground state's order (spins opposed in all of the Cu–Cu pairs at 3.51 Å, half of the Cu–Ru pairs at 3.71 Å, all of the Ru–Ru pairs at 4.90 Å and all at 5.57 Å)", "energy_meV_per_magnetic_atom": -12.2}, {"order": "spins opposed in all of the Cu–Cu pairs at 3.51 Å, half of the Cu–Ru pairs at 3.71 Å, none of the Ru–Ru pairs at 4.90 Å and all at 5.57 Å", "energy_meV_per_magnetic_atom": -11.8}, {"order": "spins opposed in all of the Cu–Cu pairs at 3.51 Å, half of the Cu–Ru pairs at 3.71 Å, all of the Ru–Ru pairs at 4.90 Å and none at 5.57 Å", "energy_meV_per_magnetic_atom": -11.4}, {"order": "Cu opposed to Ru (spins opposed in none of the Cu–Cu pairs at 3.51 Å, all of the Cu–Ru pairs at 3.71 Å, none of the Ru–Ru pairs at 4.90 Å and none at 5.57 Å)", "energy_meV_per_magnetic_atom": -3.7}, {"order": "parallel spins", "energy_meV_per_magnetic_atom": 0}]}, "ground_state": {"method": "r²SCAN+U", "program": "dft", "energy_above_hull_meV_per_atom": 0}, "notes_on_the_results": {"notes": ["By their coarse meshes of k-points, the list's energies can be several meV off.", "Spins are opposed in all of the Cu–Cu pairs at 3.51 Å and in half of the Cu–Ru pairs at 3.71 Å. The spins form alternating (110) layers, 3.0 Å apart. The pairs that F bridges at over 140° are Cu–F–Cu at 3.51 Å (143°), all opposed.", "This is the lowest state found from 12 collinear starts. The list's distances and energies, per Cu or Ru atom, are from rougher runs with fewer k-points, on the structure relaxed from parallel spins. With the full k-points, and relaxed only where that promised a gain, this state lies 12.2 meV per Cu or Ru atom below parallel spins. Relaxing this order promised next to no gain, so its structure is the one to which the parallel start relaxed. The list leaves out further states, from −10.9 up.", "The electrons with a U may settle in several states, and this is the lowest that a search found in this cell.", "The crystal has moments on Ru, which has no U, and in our tests on such compounds the gap in r²SCAN+U was typically a third of HSE06's.", "The ground state leaves out spin–orbit coupling, which is strong on Ru, and can change or remove the moments, and with them the order and any gap."]}}